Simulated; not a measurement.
{"formula": "Rb2Y2PaTe6", "space_group": "C2/m", "property": "magnetic ordering temperature, exchange couplings and magnons", "method": {"name": "r²SCAN+rVV10 fit to collinear orders' energies, with a classical Monte Carlo", "program": "The DFT code and UppASD 6.0.2", "known_error": "Our tests had too few crystals with such spins to give its error."}, "notes": ["These values belong to the calculated collinear order, which may well not be the real one, and another order would have others.", "The couplings are from the energies of collinear orders, with the relaxed crystal held. 10 runs were made, in cells of up to 22 atoms. The k-meshes have 24 to 30 points.", "The Curie–Weiss temperature is much rougher than an ordering temperature, and can have the wrong sign where couplings compete.", "With the same couplings, quantum spins S would have mean-field and Curie–Weiss temperatures (S + 1)/S times as large as these classical ones.", "The remaining notes are on the crystal's structure and ground state.", "Few compounds of Pa have been made, so a missing competing phase is likelier than usual.", "A partly filled 5f shell has several states in r²SCAN, and a calculation can end in one that is up to 0.1 eV per atom above the lowest, with another gap and another ranking of the magnetic orders.", "With moments on an open 5f shell, the gap in r²SCAN+rVV10 was typically one to two thirds of HSE06's in our tests, both without spin–orbit coupling, which may narrow them.", "With spin–orbit coupling a gap in r²SCAN+rVV10 is usually too narrow, so it needn't be nearer the real one than the gap without.", "r²SCAN+rVV10 can choose the wrong magnetic order, or give one to a crystal that really has none."], "caution": "Some of these results are doubtful; see the notes after them.", "structure": {"cell": {"a": 7.673, "b": 13.297, "c": 8.985, "beta": 106.62}, "sites": [["Rb", "4g", 0, 0.1664, 0], ["Y", "4h", 0, 0.3325, 0.5], ["Pa", "2c", 0, 0, 0.5], ["Te", "4i", 0.2683, 0, 0.2989], ["Te", "8j", 0.2356, 0.1655, 0.7023]], "relaxed_in": "r²SCAN+rVV10", "starting_structure": "a calculated one from the Alexandria database"}, "values": {"curie_temperature_K": null}, "ground_state": {"method": "r²SCAN+rVV10", "program": "dft", "energy_above_hull_meV_per_atom": 8, "magnetic_order": "ferromagnetic", "kind_of_order_is_decided_in_this_method": false}, "notes_on_the_results": {"notes": ["Because of the f moments of Pa, none of the figures below is given as a value.", "They are fitted to E = −Σ J e·e over pairs of unit vectors, so a positive J favours parallel spins. There are 3 couplings, out to 9.0 Å, which take in those of longer bonds. Of the couplings, 1 is too small to tell from none, and taken as none. The fit misses the energies by 0.01 meV per spin, where those energies span 0.91 meV per spin. The spins are Pa 1.0 μB, by the orders' net moments. Spin–orbit coupling is left out, and the functional describes the f moments of Pa badly, so what follows may be far from the truth.", "The chief couplings in meV, each with the first atom's number of such neighbours: Pa–Pa +0.22 (4 at 7.68 Å), +0.18 (2 at 7.68 Å).", "All of one atom's couplings add up to: Pa +1.26 meV.", "In the model this order is stable against every small turn, so no spiral, canting or other order lies lower.", "In a classical Monte Carlo (UppASD) it orders at 2.3 K, against 4.9 K in mean field. In one direction its order has next to no stiffness, since its layers or chains are hardly coupled or since couplings cancel, and a lone layer or chain of such spins never quite orders. So the Monte Carlo's figure is only an estimate: the temperature at which the order spreads across the finite sample that was simulated, or across one of its layers. Whether and where the real crystal orders would depend on its anisotropy and on quantum fluctuations, which are left out. The Curie–Weiss temperature is +4.9 K for these classical spins.", "Magnons, by UppASD's linear spin-wave theory without anisotropy: their band is 3.8 meV wide, and some spins twist almost freely, at least in one direction, so no stiffness is given for the long waves.", "The remaining notes are on the crystal's structure and ground state.", "The ground state's moments on protactinium are the spins alone, without the orbital moments that spin–orbit coupling brings. The real moments on protactinium, and their order, may be quite different, or they may vanish.", "The magnetic order is undecided, since the lowest states are too close to rank with confidence. The spins lie 7.7 Å or more apart and hardly couple, so they would be paramagnetic at all but the lowest temperatures."]}, "run_times": {"this_property": ["r²SCAN+rVV10 single point, 10 runs (22 atoms, spin-polarised): from 15 s (30 k-points) to 39 s (24 k-points) on 16 vCPUs, summing to 4.1 min.", "UppASD, classical Heisenberg Monte Carlo temperature scan with the model's ground state and spin waves (1 spin and 3 couplings per cell, supercells of some thousands of spins): 30 s on 16 vCPUs (Intel Xeon).", "Together these used 73 vCPU-minutes."]}}